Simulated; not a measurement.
{"formula": "Y2Cu2O5", "space_group": "Pnma", "property": "phonon spectrum", "method": {"name": "harmonic phonons by finite displacements in r²SCAN", "program": "The DFT code for the forces and phonopy 4.13 for the interpolation, with our own scripts for the force constants and sums", "known_error": "In our tests of r²SCAN on magnetic insulators, mostly with a U, the highest optical frequency at Γ, without any longitudinal shift, was typically 1% from the measured one and at worst 35% (17 crystals), and the entropy, which lacks the spins' part, up to 22% too low (4)."}, "notes": ["The force constants are from frozen waves at 8 distinct wavevectors, on a superlattice that is at least 12 Å across.", "Its magnetic state has less symmetry than its space group, as has any distortion that comes with it, which can split modes, and where it makes two kinds of one named point, the softer is listed.", "The LO–TO splitting is from Born charges and ε∞ found by perturbation theory with PBEsol+U, on the crystal as relaxed in PBEsol+U, with a U of 7 eV on Cu, so the longitudinal modes and the highest frequency are less sure than the rest.", "The sums over the modes are given whether or not the crystal survives to each temperature, and leave out anharmonicity, thermal expansion and the spins' part.", "An instability between the calculated wavevectors could be missed, as could a weak one to a uniform strain.", "The Debye temperature is that of a Debye spectrum with the same mean frequency, and can lie far from the usual one, which rests on the sound waves.", "The dispersion's lines are in the reciprocal axes of the conventional cell, and run from Γ up to the wave that doubles the primitive cell. A point with * is interpolated, which is least sure for the lowest branches, and can make a real mode imaginary. At ζ = 0 the longitudinal modes have their shift for that direction. The moments make some equivalent directions unlike. Each line is only one of those, and its indices don't say which. Only the lowest and the highest modes are listed, and … stands for the rest.", "Wavevectors q are in the reciprocal axes of the conventional cell.", "The remaining notes are on the crystal's structure and ground state.", "A real form can lie above another if it is made at high pressure or temperature. DFT can also misrank two forms, as r²SCAN puts rutile above anatase, and hcp Co above bcc.", "r²SCAN can choose the wrong magnetic order, or give one to a crystal that really has none."], "caution": "The crystal's structure or ground state is in some doubt; see the notes after the results.", "structure": {"cell": {"a": 6.199, "b": 11.181, "c": 7.133}, "sites": [["Y", "8d", 0.2483, 0.0223, 0.1201], ["Cu", "4c", 0.4096, 0.25, 0.881], ["Cu", "4c", 0.4301, 0.25, 0.3521], ["O", "4c", 0.251, 0.25, 0.1174], ["O", "8d", 0.0683, 0.5874, 0.3568], ["O", "8d", 0.0983, 0.588, 0.8882]], "relaxed_in": "r²SCAN", "starting_structure": "a measured one from the Crystallography Open Database"}, "values": {"has_imaginary_modes": false, "highest_frequency_cm-1": 722, "optical_frequencies_at_gamma_cm-1": [65, 73, 92, 93, 94, 105, 107, 108, 109, 113, 119, 119, 123, 126, 127, 129, 134, 135, 142, 148, 152, 153, 160, 169, 169, 173, 181, 184, 185, 186, 189, 197, 199, 203, 215, 227, 231, 234, 238, 243, 244, 248, 251, 256, 258, 271, 279, 287, 295, 297, 303, 307, 308, 321, 324, 327, 328, 331, 343, 344, 349, 351, 357, 362, 362, 362, 363, 365, 366, 370, 373, 375, 377, 385, 392, 400, 418, 422, 436, 451, 452, 453, 454, 459, 465, 468, 469, 481, 488, 576, 581, 590, 598, 601, 603, 608, 610, 616, 621, 634, 638, 651, 655, 656, 722], "frequencies_at_zone_boundary_cm-1": {"q = (0, 1/2, 0)": [41, 41, 44, 44, 92, 92, 97, 97, 104, 104, 108, 108, 115, 115, 118, 118, 121, 121, 136, 136, 138, 138, 140, 140, 155, 155, 171, 171, 173, 173, 184, 184, 187, 187, 204, 204, 208, 208, 232, 232, 245, 245, 245, 245, 251, 251, 258, 258, 285, 285, 287, 287, 296, 296, 310, 310, 319, 319, 331, 331, 338, 338, 348, 348, 355, 355, 361, 361, 363, 363, 364, 364, 370, 370, 379, 379, 386, 386, 406, 406, 432, 432, 452, 452, 456, 456, 466, 466, 470, 470, 486, 486, 583, 583, 584, 584, 606, 606, 617, 617, 627, 627, 647, 647, 654, 654, 718, 718], "q = (0, 0, 1/2)": [68, 68, 73, 73, 82, 82, 97, 97, 111, 111, 114, 114, 114, 114, 122, 122, 126, 126, 134, 134, 135, 135, 140, 140, 158, 158, 177, 177, 180, 180, 189, 189, 200, 200, 202, 202, 212, 212, 218, 218, 233, 233, 234, 234, 250, 250, 259, 259, 268, 268, 284, 284, 292, 292, 311, 311, 317, 317, 331, 331, 344, 344, 344, 344, 354, 354, 359, 359, 366, 366, 371, 371, 379, 379, 384, 384, 411, 411, 422, 422, 425, 425, 451, 451, 454, 454, 459, 459, 476, 476, 484, 484, 584, 584, 597, 597, 602, 602, 604, 604, 617, 617, 630, 630, 641, 641, 694, 694], "q = (0, 1/2, 1/2)": [73, 73, 81, 81, 87, 87, 93, 93, 97, 97, 111, 112, 114, 114, 119, 119, 126, 126, 134, 134, 145, 145, 154, 155, 163, 164, 165, 165, 176, 176, 186, 186, 193, 193, 203, 203, 208, 208, 226, 226, 229, 229, 234, 234, 250, 250, 261, 261, 270, 271, 286, 286, 293, 293, 310, 310, 315, 315, 330, 331, 346, 346, 347, 347, 350, 350, 360, 360, 368, 368, 368, 369, 381, 381, 383, 383, 409, 410, 421, 422, 426, 426, 445, 445, 454, 454, 457, 457, 474, 475, 484, 484, 585, 585, 592, 592, 598, 598, 608, 609, 616, 616, 628, 628, 674, 674, 676, 676], "q = (1/2, 0, 0)": [76, 76, 76, 76, 91, 91, 101, 101, 107, 107, 108, 108, 111, 111, 121, 121, 125, 125, 130, 130, 140, 140, 144, 144, 155, 155, 157, 157, 166, 166, 187, 187, 188, 188, 188, 188, 215, 215, 215, 215, 222, 222, 237, 237, 265, 265, 268, 268, 284, 284, 287, 287, 303, 303, 311, 311, 320, 320, 326, 326, 349, 349, 354, 354, 354, 354, 358, 358, 363, 363, 364, 364, 372, 372, 396, 396, 407, 407, 420, 420, 440, 440, 442, 442, 443, 443, 466, 466, 468, 468, 478, 478, 581, 581, 594, 594, 603, 603, 604, 604, 623, 623, 636, 636, 636, 636, 687, 687], "q = (1/2, 1/2, 0)": [83, 83, 83, 83, 90, 90, 90, 90, 103, 103, 103, 103, 114, 114, 114, 114, 132, 132, 132, 132, 143, 143, 143, 143, 159, 159, 159, 159, 180, 180, 180, 180, 194, 194, 194, 194, 204, 204, 204, 204, 227, 227, 227, 227, 266, 266, 266, 266, 289, 289, 289, 289, 306, 306, 306, 306, 323, 323, 324, 324, 350, 350, 350, 350, 355, 355, 355, 355, 368, 368, 368, 368, 385, 385, 386, 386, 409, 409, 409, 409, 440, 440, 440, 440, 453, 453, 453, 453, 474, 474, 474, 474, 586, 586, 586, 586, 603, 603, 603, 603, 627, 627, 627, 627, 669, 669, 669, 669], "q = (1/2, 1/2, 1/2)": [85, 85, 85, 85, 102, 102, 102, 102, 104, 104, 104, 104, 111, 111, 112, 112, 134, 134, 134, 134, 152, 152, 152, 152, 161, 161, 161, 161, 183, 183, 183, 183, 197, 197, 197, 197, 209, 209, 209, 209, 229, 229, 230, 230, 252, 252, 252, 252, 282, 282, 282, 282, 293, 293, 293, 293, 327, 327, 327, 327, 347, 347, 347, 347, 361, 361, 361, 361, 366, 366, 366, 366, 392, 392, 392, 392, 412, 412, 412, 412, 439, 439, 439, 439, 460, 460, 460, 460, 468, 468, 468, 468, 587, 587, 587, 587, 596, 596, 596, 596, 640, 640, 640, 640, 660, 660, 660, 660], "q = (1/2, 0, 1/2)": [89, 89, 90, 90, 91, 91, 101, 101, 101, 101, 104, 104, 116, 116, 120, 120, 138, 138, 140, 140, 141, 141, 146, 146, 161, 161, 166, 166, 166, 166, 168, 168, 201, 201, 205, 205, 211, 211, 213, 213, 232, 232, 235, 235, 248, 248, 253, 253, 280, 280, 282, 282, 289, 289, 309, 309, 313, 313, 331, 331, 344, 344, 350, 350, 355, 355, 361, 361, 367, 367, 367, 367, 385, 385, 396, 396, 410, 410, 419, 419, 442, 442, 442, 442, 450, 450, 455, 455, 470, 470, 476, 476, 580, 580, 593, 593, 606, 606, 608, 608, 616, 616, 628, 628, 659, 659, 674, 674]}, "dispersion_cm-1": {"(ζ, 0, 0)": {"ζ = 0": [0, 0, 0, 65, 73, 92, 93, 94, 105, 107, 108, 109, 113, 119, 119, 123, 127, "…", 638, 651, 655, 656, 722], "ζ = 1/4*": [39, 42, 69, 81, 94, 95, 97, 101, 103, 105, 106, 108, 111, 111, 120, "…", 636, 641, 650, 662, 711], "ζ = 1/2": [76, 76, 76, 76, 91, 91, 101, 101, 107, 107, 108, 108, 111, 111, 121, 121, 125, 125, 130, 130, 140, 140, 144, 144, 155, 155, 157, 157, 166, 166, "…", 604, 604, 623, 623, 635, 635, 636, 636, 687, 687]}, "(0, ζ, 0)": {"ζ = 0": [0, 0, 0, 65, 73, 92, 93, 94, 105, 107, 108, 109, 113, 119, 119, 123, 126, "…", 651, 655, 656, 706, 722], "ζ = 1/4*": [21, 22, 55, 57, 63, 92, 93, 95, 104, 108, 108, 108, 114, 116, 118, "…", 651, 653, 656, 710, 721], "ζ = 1/2": [41, 41, 44, 44, 92, 92, 97, 97, 104, 104, 108, 108, 115, 115, 118, 118, 121, 121, 136, 136, 138, 138, 140, 140, 155, 155, 171, 171, 173, 173, "…", 617, 617, 627, 627, 647, 647, 654, 654, 718, 718]}, "(0, 0, ζ)": {"ζ = 0": [0, 0, 0, 65, 73, 92, 93, 94, 105, 107, 108, 110, 113, 119, 119, 123, 126, "…", 638, 651, 655, 656, 722], "ζ = 1/4*": [33, 38, 63, 86, 87, 90, 90, 98, 101, 102, 105, 108, 113, 116, 120, "…", 632, 633, 652, 670, 714], "ζ = 1/2": [68, 68, 73, 73, 82, 82, 97, 97, 111, 111, 114, 114, 114, 114, 122, 122, 126, 126, 134, 134, 135, 135, 140, 140, 158, 158, 177, 177, 180, 180, "…", 604, 604, 617, 617, 630, 630, 641, 641, 694, 694]}}, "density_of_states": {"bin_width_cm-1": 40, "percent_of_modes": [0, 2, 12, 9, 9, 7, 6, 7, 9, 9, 5, 8, 1, 0, 5, 6, 3, 1, 0]}, "mean_frequency_cm-1": 316, "mean_frequency_by_element_cm-1": {"Y": 185, "Cu": 200, "O": 415}, "debye_temperature_of_the_mean_frequency_K": 607, "widest_gap_cm-1": 84, "branch_groups": [{"branches": 92, "range_cm-1": [0, 492], "kinetic_energy_percent": {"O": 50, "Y": 26, "Cu": 24}}, {"branches": 16, "range_cm-1": [576, 722], "kinetic_energy_percent": {"O": 89, "Cu": 10}}], "zero_point_energy_meV_per_atom": 58.8, "vibrational_free_energy_meV_per_atom": {"50 K": 59, "100 K": 57, "200 K": 47, "298 K": 29, "600 K": -65, "1000 K": -245}, "vibrational_entropy_J_per_K_mol_atoms": {"50 K": 1.4, "100 K": 5.4, "200 K": 14.1, "298 K": 21.4, "600 K": 36.9, "1000 K": 49.2}, "isochoric_heat_capacity_J_per_K_mol_atoms": {"50 K": 3.3, "100 K": 8.8, "200 K": 16.4, "298 K": 20.1, "600 K": 23.5, "1000 K": 24.4}, "isochoric_specific_heat_at_298_K_J_per_g_K": 0.47, "mean_on_site_force_constant_N_per_m": {"Y": 216, "Cu": 226, "O": 181}, "rms_displacement_along_one_axis_at_298_K_Å": {"Y": 0.069, "Cu": 0.085, "O": 0.08}, "rms_displacement_along_one_axis_at_0_K_Å": {"Y": 0.035, "Cu": 0.043, "O": 0.055}, "rms_displacement_by_axis_at_298_K_Å": {"Y": {"a": 0.064, "b": 0.077, "c": 0.065}, "Cu": {"a": 0.093, "b": 0.063, "c": 0.095}, "O": {"a": 0.082, "b": 0.076, "c": 0.083}}}, "measured": ["Measured on Y2Cu2O5 (Pna21): heat capacity 184.3 J/(mol K), or 20.48 J/(K·mol of atoms) (powder, 298.15 K, adiabatic calorimetry).", "Measured on Y2Cu2O5 (Pna21): heat capacity 184.3 J/(mol K) (powder, 298.15 K, adiabatic calorimetry).", "Measured on Y2Cu2O5 (Pna21): standard entropy 196.5 J/(mol K), or 21.83 J/(K·mol of atoms) (powder, 298.15 K, adiabatic calorimetry).", "Measured on Y2Cu2O5 (Pna21): standard entropy 21.83 J/(K·mol of atoms) (powder, 298.15 K, adiabatic calorimetry)."], "ground_state": {"method": "r²SCAN", "program": "dft", "energy_above_hull_meV_per_atom": 47, "magnetic_order": "antiferromagnetic"}, "notes_on_the_results": {"notes": ["The optical frequencies at Γ are without the shift of the longitudinal modes, which takes none above the highest.", "The zone's boundary is listed only where a wave doubles the cell. The softest mode there has 54% of its kinetic energy on Y, 24% on Cu and 22% on O, and moves the atoms mostly along c.", "The forces are those of its calculated antiferromagnetic order at 0 K.", "The remaining notes are on the crystal's structure and ground state.", "Another structure of this formula, a measured one (COD 1539599) in space group Pna2_1, lies 16 meV per atom below the crystal.", "Without a U, the gap in r²SCAN of a compound with moments on an open d shell can be several times too narrow."]}, "run_times": {"this_property": ["r²SCAN single point, 82 runs (72 atoms, 64 k-points, spin-polarised): 2.1 to 14 min each on 16 vCPUs, summing to 5.9 h.", "r²SCAN single point, 162 runs (144 atoms, 32 k-points, spin-polarised): 3.2 to 5.1 min each on 32 vCPUs (AMD EPYC), summing to 11 h.", "PBEsol+U single point, 4 runs (72 atoms, spin-polarised): from 22 s (12 k-points) to 82 s (64 k-points) on 16 vCPUs (AMD EPYC), summing to 3.0 min.", "PBEsol+U search for the lowest filling of the orbitals (72 atoms, 4 k-points, spin-polarised, light settings): 3.1 min on 4 vCPUs (AMD EPYC).", "PBEsol+U relaxation (72 atoms, 24 k-points, spin-polarised, 5 steps): 61 s on 16 vCPUs (AMD EPYC).", "PBEsol+U single point with band energies, 3 runs (72 atoms, 40 k-points, spin-polarised): from 99 s (bands at 39 k-points) to 2.5 min (bands at 73 k-points) on 16 vCPUs (AMD EPYC), summing to 6.5 min.", "PBEsol+U DFPT permittivity and Born charges with their ground state (72 atoms, 32 k-points, 128-point k-mesh for the field's response in a reduced basis, spin-polarised): 1.7 h on 32 vCPUs (Intel Xeon).", "phonopy, phonon spectrum and thermal properties from given force constants (36 atoms): 34 s on 4 vCPUs (Intel Xeon).", "phonopy, phonon density of states from given force constants (36 atoms): 9 s on 4 vCPUs (Intel Xeon).", "phonopy, phonon dispersion from given force constants (36 atoms): 2 s on 4 vCPUs (Intel Xeon).", "Together these used 505 vCPU-hours."]}}